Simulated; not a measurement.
{"formula": "C28H36S2", "space_group": "P-1", "property": "relaxed structure and formation energy", "method": {"name": "r²SCAN+rVV10", "program": "dft", "known_error": "On molecular and organic crystals with hydrogen in our tests, none with a Hubbard U, it put 14 formation energies 0.1 eV per atom below their measured enthalpies, and made volumes 5% too small, on average. Its competing phases and elements may have used any of our builds. Put on one zero, their energies agreed within 0.13 meV per atom in nine of ten, but about one magnetic run in fifty ended in another state."}, "notes": ["The hull is built from a list of measured and predicted phases of these elements, in the same method. Most of those were relaxed by a learned potential and then loosely by DFT, which in a few left the potential's cell as it was.", "The formation energy leaves out zero-point energy, which matters with so much hydrogen.", "The cohesive energy is relative to free atoms, and not to free molecules.", "An organic compound can lie far above the hull and still keep, since its bonds change only over high barriers.", "The groups are judged by their atoms' distances, and leave out bonds to metals.", "A label such as C1 counts that element's sites, in the structure's order.", "The formation energy is relative to graphite, H₂ molecules and orthorhombic S₈.", "Our list of phases has no other structure of this formula, so none was compared.", "In a crystal of molecules, the gap in r²SCAN+rVV10 was typically 35 to 45% narrower than by G₀W₀ in our tests."], "values": {"formation_energy_eV_per_atom": -0.1, "energy_above_hull_meV_per_atom": 76, "cohesive_energy_eV_per_atom": 4.74, "band_gap_eV": 2.77, "gap_is_direct": false, "least_direct_gap_eV": 2.8, "density_g_per_cm3": 1.31, "volume_Å3_per_atom": 8.4, "magnetic_order": "none", "covalent_groups_of_non_metals_per_formula_unit": {"C28H36S2": 1}, "dimensions_of_bonding": 0, "is_polar": false, "nearest_neighbours_Å": {"C–H": 1.08, "C–C": 1.36, "C–S": 1.73}, "neighbours": {"C1, C4 and C11": "1 H at 1.08 Å and 2 C at 1.36 to 1.43 Å (C–C–C 114 to 121°)", "C2, C5, C7, C9, C10 and C13": "2 H at 1.09 to 1.10 Å (105 to 106° apart) and 2 C at 1.49 to 1.52 Å (C–C–C 112 to 114°)", "C3 and C8": "3 C at 1.40 to 1.43 Å", "C6 and C14": "2 C at 1.36 to 1.49 Å (122 to 129° apart) and 1 S at 1.73 to 1.74 Å", "C12": "3 H at 1.09 Å and 1 C at 1.52 Å", "H1, H2, H3, H4, H5, H6, H7, H8, H9, H10, H11, H12, H13, H14, H15, H16, H17 and H18": "1 C at 1.08 to 1.10 Å", "S": "2 C at 1.73 and 1.74 Å (92° apart)"}, "lowest_mixture_of_other_formulas": [{"formula": "CH4", "space_group": "I-43m", "share_of_atoms": 0.682, "formation_energy_eV_per_atom": -0.258, "structure_is_from": "the Materials Project"}, {"formula": "C", "share_of_atoms": 0.288}, {"formula": "S", "share_of_atoms": 0.03}], "energy_above_that_mixture_meV_per_atom": 76}, "structure": {"cell": {"a": 6.567, "b": 9.142, "c": 10.194, "alpha": 76.42, "beta": 76.09, "gamma": 71.35}, "sites": [["C", "2i", 0.009, 0.2128, 0.0318], ["C", "2i", 0.0296, 0.7832, 0.506], ["C", "2i", 0.0788, 0.4555, 0.0423], ["C", "2i", 0.1199, 0.2904, 0.0767], ["C", "2i", 0.1324, 0.615, 0.5694], ["C", "2i", 0.1469, 0.7003, 0.0506], ["C", "2i", 0.1448, 0.2013, 0.5755], ["C", "2i", 0.1919, 0.537, 0.0897], ["C", "2i", 0.2364, 0.0336, 0.645], ["C", "2i", 0.3077, 0.6003, 0.65], ["C", "2i", 0.3533, 0.4761, 0.1755], ["C", "2i", 0.3956, 0.0179, 0.7375], ["C", "2i", 0.4021, 0.4317, 0.7165], ["C", "2i", 0.43, 0.5874, 0.2001], ["H", "2i", 0.0047, 0.5658, 0.6375], ["H", "2i", 0.0407, 0.1448, 0.4131], ["H", "2i", 0.0414, 0.0867, 0.0604], ["H", "2i", 0.075, 0.277, 0.6536], ["H", "2i", 0.0997, 0.9893, 0.7057], ["H", "2i", 0.1575, 0.8326, 0.4378], ["H", "2i", 0.2019, 0.5434, 0.4882], ["H", "2i", 0.2407, 0.2239, 0.1403], ["H", "2i", 0.2382, 0.674, 0.7294], ["H", "2i", 0.2778, 0.2451, 0.5074], ["H", "2i", 0.2691, 0.386, 0.7818], ["H", "2i", 0.3157, 0.9586, 0.567], ["H", "2i", 0.3217, 0.0947, 0.8141], ["H", "2i", 0.4123, 0.3534, 0.2178], ["H", "2i", 0.4394, 0.6454, 0.5821], ["H", "2i", 0.4442, 0.8982, 0.7932], ["H", "2i", 0.4732, 0.3574, 0.6374], ["H", "2i", 0.4562, 0.9516, 0.3212], ["S", "2i", 0.3069, 0.7728, 0.1169]], "relaxed_in": "r²SCAN+rVV10", "before_relaxation": {"source": "a measured one from the Crystallography Open Database", "space_group": "P-1", "cell": {"a": 6.706, "b": 9.395, "c": 10.213, "alpha": 75.52, "beta": 77.08, "gamma": 71.25}, "sites": [["C", "2i", 0.0202, 0.218, 0.0283], ["C", "2i", 0.0275, 0.7817, 0.5073], ["C", "2i", 0.0803, 0.4562, 0.0409], ["C", "2i", 0.1274, 0.2932, 0.0729], ["C", "2i", 0.1318, 0.6164, 0.5721], ["C", "2i", 0.1408, 0.6952, 0.0523], ["C", "2i", 0.1453, 0.2026, 0.5742], ["C", "2i", 0.1909, 0.5358, 0.0883], ["C", "2i", 0.2385, 0.0383, 0.6462], ["C", "2i", 0.3042, 0.6019, 0.6532], ["C", "2i", 0.3561, 0.4747, 0.1723], ["C", "2i", 0.4024, 0.0229, 0.7341], ["C", "2i", 0.4032, 0.4362, 0.7191], ["C", "2i", 0.4283, 0.5825, 0.1982], ["H", "2i", 0.0206, 0.5725, 0.6336], ["H", "2i", 0.0357, 0.1577, 0.4194], ["H", "2i", 0.0529, 0.1094, 0.0509], ["H", "2i", 0.0847, 0.2685, 0.6437], ["H", "2i", 0.121, 0.999, 0.7046], ["H", "2i", 0.1389, 0.8256, 0.446], ["H", "2i", 0.1952, 0.5557, 0.4989], ["H", "2i", 0.2362, 0.2357, 0.1266], ["H", "2i", 0.2419, 0.6638, 0.7256], ["H", "2i", 0.2616, 0.24, 0.5117], ["H", "2i", 0.2889, 0.3943, 0.7791], ["H", "2i", 0.3062, 0.9736, 0.5763], ["H", "2i", 0.338, 0.0888, 0.8021], ["H", "2i", 0.4098, 0.3683, 0.2067], ["H", "2i", 0.4173, 0.6436, 0.5915], ["H", "2i", 0.45, 0.9161, 0.7811], ["H", "2i", 0.4665, 0.375, 0.6462], ["H", "2i", 0.4753, 0.9461, 0.324], ["S", "2i", 0.2979, 0.7663, 0.1184]]}}, "measured": ["Measured at 100 K: a = 6.706 Å, b = 9.395 Å, c = 10.213 Å, α = 75.52°, β = 77.08° and γ = 71.25° (Eberhart et al., Chem. Sci., 2016; COD 1540519). The relaxed volume is 4.8% smaller. In the measured cell, the relaxed fractional coordinates put every atom but H within 0.10 Å of its measured place, and every H within 0.24 Å. A measured place of H is often rough, above all where it was found with X-rays, which hardly see H and put it too near the atom that it is bonded to."], "notes_on_the_results": {"notes": ["DFT reaches this structure both by itself and after a learned potential has taken the relaxation's first steps. No distortion of lower symmetry was looked for, except any that an order of spins or orbitals brings, so the crystal may be unstable against one.", "The strongest bonds, judged by their lengths, form separate C₂₈H₃₆S₂ groups, and the shortest contact between those is H–H at 2.18 Å. Between atoms other than H it is C–C at 3.50 Å.", "No moments survive from a start with parallel spins.", "The band gap is indirect, from the zone-boundary point k = (0.5, 0, 0.5) to the zone-boundary point k = (0.5, 0.5, 0.5). The least direct gap lies at the zone-boundary point k = (0.5, 0.5, 0.5). Here k is in the reciprocal axes of the conventional cell."]}, "run_times": {"relaxation_and_ground_state": ["The learned potential PET-MAD, first guess at the structure, which DFT may not use (66 atoms): 55 s on 4 vCPUs (AMD EPYC).", "r²SCAN+rVV10 single point, 2 runs (66 atoms, 18 k-points, spin-polarised): 14 to 15 s each on 16 vCPUs (AMD EPYC).", "r²SCAN+rVV10 relaxation, 4 runs (66 atoms): from 15 s (18 k-points, 2 steps) to 23 s (18 k-points, 13 steps) on 16 vCPUs, summing to 75 s.", "r²SCAN+rVV10 single point with band energies, 2 runs (66 atoms, 18 k-points): 12 s (bands at 33 k-points) and 24 s (bands at 103 k-points) on 16 vCPUs (AMD EPYC).", "Together these used 41 vCPU-minutes."]}}